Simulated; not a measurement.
{"formula": "ZrPd4Au3", "space_group": "I4/mmm", "property": "optical response and colour of a metal", "method": {"name": "r²SCAN", "program": "dft", "known_error": "In our tests on 21 metals, its reflectance near 633 nm missed the measured one by 4 percentage points in the median, but by 19 to 28 in copper, TiN and AuAl₂, and in an earlier test by 38 in VN."}, "notes": ["The spectrum is that of independent particles, without local fields or spin–orbit coupling. The free electrons' damping isn't calculated, but taken as 0.1 eV. The transitions between bands are smeared by 0.1 eV, and their lifetimes, which would smooth peaks and dips, are left out.", "A reflectance is a flat surface's at normal incidence, and the colour is that of its mirror reflection in daylight. They and ε are means over polarisations. The film is free-standing and has that mean ε, and the sunlight is AM1.5G. The sphere is far smaller than the wavelength, and a value for a range is a mean over photon energy.", "r²SCAN puts the filled d bands of Au too high, so any transitions from them begin too low, in a true metal by some tenths of an eV.", "The lowest plasmon is taken as the first energy at which ε₁ rises through zero with an ε₂ under 2, or under 5 if that zero is sharp."], "structure": {"cell": {"a": 4.109, "c": 15.634}, "sites": [["Zr", "2a", 0, 0, 0], ["Pd", "8g", 0, 0.5, 0.1219], ["Au", "2b", 0, 0, 0.5], ["Au", "4e", 0, 0, 0.2539]], "relaxed_in": "r²SCAN", "starting_structure": "a calculated one from the Alexandria database"}, "values": {"unscreened_plasma_energy_of_free_electrons_eV": 3.48, "least_unscreened_plasma_energy_over_polarisations_eV": 3.23, "polarisation_of_plasmon_and_onset": "none, as they are those of the mean ε", "lowest_plasmon_eV": null, "interband_onset_eV": null, "reflectance_percent": {"450 nm": 59, "550 nm": 62, "633 nm": 59, "650 nm": 59}, "permittivity_at_633_nm": {"ε1": 4.4, "ε2": 32}, "interband_ε2": {"0.5 eV": 66, "0.75 eV": 47, "1 eV": 29, "1.25 eV": 29, "1.5 eV": 29, "2 eV": 32, "3 eV": 17, "5 eV": 6.2}, "colour_CIELAB": {"L*": 83, "a*": -2, "b*": 2, "C*": 3}, "sunlight_absorbed_by_an_opaque_piece_percent": 40, "daylight_through_a_10_nm_film_percent": 14, "width_of_hyperbolic_range_eV": 0.0, "absorption_of_a_small_sphere_in_water_um2_per_um3": {"400 to 700 nm": 12, "700 to 1350 nm": 4.0}, "mean_interband_ε2_from_800_to_2500_nm": 37}, "ground_state": {"method": "r²SCAN", "program": "dft", "energy_above_hull_meV_per_atom": 18, "magnetic_order": "none"}, "notes_on_the_results": {"notes": ["The free electrons' plasma energy is 3.48 eV (3.6 across c and 3.2 along c). The mean ε₁ first rises through zero at 0.92 eV, but with an ε₂ of 31 that is too damped to count as a plasmon. The mean ε has no plasmon up to 24 eV.", "The mean ε₂ of the transitions between bands is already over 1 at 0.3 eV, the lowest energy that is looked at, so no onset is given.", "At 633 nm, depending on the polarisation, it reflects 61% across c and 56% along c, a contrast of 5 points.", "The absorption of a small sphere of it in water has no strong, clear peak between 0.5 and 5 eV, but rises to 88 μm² per μm³ by 5 eV. The sphere's plasmon needs ε₁ near −3.5 and a small ε₂.", "From 2.00 eV to 2.57 eV, ε₁ is negative for one polarisation and positive for another, and that is the widest of several such stretches. But to count as hyperbolic it has to be larger in size than ε₂ in both, and no such range is 0.05 eV wide. Within that stretch it comes nearest at 2.32 eV, where ε is −8.3 + 25i across c and 4.5 + 28i along c."]}, "run_times": {"this_property": ["r²SCAN single point with independent-particle optics (8 atoms, 512 k-points, 137 bands, k·p interpolation between the k-points): 1.7 min on 4 vCPUs (AMD EPYC)."]}}